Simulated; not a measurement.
{"material": "amorphous SiO₂/largely crystalline HfO₂ with an oxide layer of 50% Dy and 50% Ti", "family": "dipole layers between amorphous silica and largely crystalline hafnia", "design": {"dopant": "Dy", "codopant": "Ti", "share": 50}, "added_cations_1e14_per_cm2": {"Dy": 3.63, "Ti": 3.63}, "method": "Learned potentials made this structure. NEP89 quenched the two films, and PET-MAD relaxed them, and then, with every mass set to 25 u, melted the middle of the stack at 5000 K, held it at 3200 K for 4.5 ps, cooled it to 1400 K in 9 ps and then to 100 K, and relaxed it. r²SCAN in our DFT code at 500 eV (PAW, Γ point, dipole correction) then relaxed it for up to 12 steps, towards 0.12 eV/Å. Atoms tagged 0 stayed where the potentials put them, and those tagged 2 moved as one body. The undoped stacks' and crystalline oxides' values were calculated beforehand in our DFT code, with the same PAW files. A threshold shift is the vacuum step of a blank, which is the same stack with a layer of HfO₂, less this stack's. The learned potential is poor for open 4f shells, so it melted Y in place of Dy, and only the DFT relaxation tells the two apart. There Dy is trivalent, with its 4f electrons held in the core, so their levels are left out of the gap.", "check_against_measurements": "This method missed its check: for six elements, differences between mean shifts were 0.32 V off, where 0.25 was allowed and predicting no change gives 0.44. That supports a large change's direction, and not its size. The other quantities are unchecked. Measured with Dy alone, in other stacks: about −0.25 V from a 1 nm cap, of which an unknown share reached the interface (Van Elshocht et al., Journal of Vacuum Science and Technology B 27, 209, 2009). Measured with Ti alone, in other stacks: about +0.25 V for 1 nm of its oxide (Maeng et al., Applied Physics Letters 96, 082905, 2010).", "limits": "There is no silicon channel, gate metal or fixed charge, and the layer was put at the interface by hand. The potentials have no explicit long-range electrostatics. PET-MAD's energies favour large dipoles more than r²SCAN's do, so it probably exaggerates differences between layers. The slab's free faces can set its gap. The melt's height is fixed by an assumed volume for each oxide, which the added thickness mostly repeats.", "note": "This is one small glass. Its step scatters from glass to glass by 0.6 to 1.2 V, depending on the layer, so only the mean of many is a prediction. A state's shares are as our DFT code divides it among the atoms, and another division would give other shares.", "caution": "Some of these results are doubtful; see the notes after them.", "zero_of_the_shifts": "The blank only adds HfO₂ to HfO₂, which should shift nothing, yet its vacuum step lies 0.26 ± 0.05 V from that of the stack with no layer, for an unknown cause. So the zero of these shifts is unsure by about that much, and those from the blank were mostly more negative than the measured ones. This layer's mean shift is negative from the blank and positive from the stack with no layer, so the calculation doesn't show which way it moves a threshold.", "threshold_shift_of_all_cells_V": {"mean": -0.219, "standard_error": 0.068, "cells": 127, "mean_from_the_stack_with_no_layer": 0.053}, "r2SCAN": {"vacuum_step_hafnia_less_silica_eV": -1.44, "slab_gap_eV": 3.565, "highest_filled_state_shares": {"Si": 0.0, "O": 0.95, "Hf": 0.04, "Ti": 0.0, "Dy": 0.0}, "lowest_empty_state_shares": {"Si": 0.0, "O": 0.22, "Hf": 0.05, "Ti": 0.72, "Dy": 0.01}, "threshold_shift_V": -0.176, "largest_force_left_eV_per_angstrom": 0.098, "dopants": {"Dy": {"effective_coordination_number": 5.97, "oxygen_bond_angstrom": 2.286, "share_of_its_oxygens_on_Si": 0.19, "share_of_its_oxygens_on_Hf": 0.71}, "Ti": {"effective_coordination_number": 4.48, "oxygen_bond_angstrom": 1.881, "share_of_its_oxygens_on_Si": 0.39, "share_of_its_oxygens_on_Hf": 0.56}}, "Si_O_Si_bridges": 43, "oxygens_on_one_Si": 10, "O_O_bonds": 0}, "structure_from_the_learned_potentials": {"cell_angstrom": [10.5, 10.5, 29.0], "elements": "Si O Si O O O O O O Si O O O O Si Si O Si O Si O O O O Si O Si Si O O Si O O Si Si Si O O O Si O Si O O O Si Si Si Si O O O O O O O O O O O Si Si O O Si O O Si O O O O Hf O O O O O O O O O O O Hf Hf Hf O Hf O O O O O Hf Hf O O Hf O Hf O O O Hf O O O O Hf Hf O O Hf O O O O Hf Hf O O Hf Hf O O Hf O O Hf O O O Hf Hf O O O Hf O Hf O Hf O O O Ti Ti O O Ti O O O O O Dy Dy Dy Ti Dy O O O O O", "tags": "1110101011001010111000011000011000001001101011011110011011100010000111001111212221121112122211122121222212112221222121112112111221111221122122221111111111111111111111", "positions_angstrom": [[4.02, 8.338, 11.367], [10.218, 1.09, 10.178], [4.402, 6.319, 13.818], [9.895, 1.526, 6.165], [6.709, 3.675, 11.779], [2.95, 8.216, 5.443], [3.969, 9.8, 12.05], [3.954, 6.67, 8.867], [9.082, 3.399, 10.873], [9.519, 1.92, 11.399], [7.539, 0.433, 5.396], [5.524, 9.154, 5.368], [2.89, 6.065, 14.387], [8.316, 4.594, 7.808], [7.155, 0.127, 11.296], [4.426, 3.384, 8.69], [1.9, 3.898, 13.011], [6.973, 5.316, 8.509], [1.819, 2.335, 10.707], [0.412, 2.685, 6.708], [1.203, 8.597, 7.354], [1.874, 0.763, 8.332], [1.94, 2.366, 6.291], [6.365, 6.83, 8.145], [9.6, 6.574, 12.934], [10.326, 4.081, 6.143], [7.068, 9.426, 5.838], [8.041, 10.284, 8.437], [0.317, 2.795, 8.336], [5.115, 8.422, 10.133], [1.63, 2.432, 12.384], [9.375, 7.399, 7.388], [2.1, 6.208, 6.937], [9.219, 7.242, 5.771], [4.06, 9.236, 6.097], [2.875, 1.327, 7.142], [0.031, 2.102, 12.652], [3.12, 4.274, 8.362], [8.546, 5.795, 5.446], [7.968, 4.523, 11.244], [6.706, 9.573, 12.366], [1.636, 7.568, 6.164], [8.931, 7.732, 13.853], [5.764, 4.244, 8.337], [7.475, 5.441, 10.027], [5.556, 2.605, 11.448], [8.265, 1.59, 6.273], [5.066, 7.78, 8.63], [1.123, 7.261, 10.533], [4.526, 3.146, 10.315], [7.704, 9.952, 9.943], [0.289, 7.352, 5.238], [3.415, 0.221, 6.098], [0.261, 6.91, 11.855], [2.483, 8.046, 10.897], [9.588, 9.929, 8.102], [8.482, 5.579, 12.336], [6.051, 1.209, 10.804], [8.319, 1.042, 11.991], [7.849, 1.303, 7.852], [10.303, 8.498, 8.151], [2.657, 5.803, 8.411], [1.528, 6.001, 9.576], [7.112, 9.356, 7.47], [8.732, 4.411, 6.264], [4.313, 8.902, 7.648], [8.168, 8.371, 5.236], [0.999, 1.737, 9.39], [2.425, 1.286, 13.216], [0.077, 8.16, 9.69], [4.19, 2.051, 7.788], [7.878, 3.098, 5.772], [4.289, 9.685, 18.446], [4.956, 10.252, 14.663], [0.827, 8.55, 19.757], [4.798, 4.748, 16.351], [0.783, 4.244, 23.763], [4.325, 5.863, 20.052], [4.284, 4.244, 23.763], [0.784, 9.493, 23.763], [9.536, 1.835, 21.754], [2.55, 5.892, 18.217], [5.066, 2.209, 12.98], [7.784, 9.492, 23.762], [7.872, 4.336, 17.541], [4.176, 4.735, 18.279], [6.072, 7.112, 19.658], [4.286, 9.493, 23.763], [2.462, 7.358, 19.64], [6.035, 9.81, 21.943], [6.033, 1.837, 21.754], [9.536, 9.81, 21.942], [4.264, 8.454, 19.98], [9.672, 3.226, 17.642], [0.752, 4.756, 18.259], [2.534, 8.342, 23.334], [4.281, 7.053, 23.701], [4.278, 0.621, 20.095], [9.535, 3.093, 23.336], [6.091, 0.268, 18.115], [4.285, 5.678, 22.233], [7.787, 4.244, 23.764], [7.787, 7.051, 23.704], [4.286, 1.803, 23.71], [0.885, 9.92, 18.196], [2.534, 4.562, 21.945], [7.442, 8.141, 16.374], [9.416, 0.661, 18.043], [9.536, 4.557, 21.941], [6.035, 3.093, 23.337], [9.536, 8.342, 23.334], [7.86, 0.742, 20.162], [0.785, 7.051, 23.707], [4.286, 0.431, 22.238], [2.529, 7.088, 21.749], [2.552, 8.733, 17.957], [0.786, 1.802, 23.709], [3.909, 2.204, 15.528], [9.485, 2.034, 19.546], [2.543, 2.059, 19.596], [2.536, 1.84, 21.755], [7.628, 5.689, 16.003], [7.929, 9.759, 17.612], [2.535, 3.095, 23.338], [7.208, 3.072, 16.027], [0.828, 0.706, 19.896], [5.433, 3.421, 15.008], [6.036, 4.56, 21.945], [6.036, 7.086, 21.751], [6.109, 1.683, 19.645], [7.705, 6.018, 20.209], [2.436, 3.338, 17.811], [9.857, 8.651, 17.506], [7.786, 0.428, 22.236], [0.784, 5.68, 22.233], [0.799, 5.921, 20.005], [6.193, 5.572, 18.176], [7.785, 1.801, 23.705], [0.786, 0.43, 22.236], [7.531, 8.489, 19.188], [7.787, 5.677, 22.234], [9.538, 7.086, 21.751], [6.035, 8.343, 23.333], [2.536, 9.814, 21.946], [5.267, 7.905, 17.731], [7.552, 3.062, 19.152], [6.137, 6.769, 16.476], [1.469, 4.89, 14.594], [0.962, 0.644, 16.366], [10.381, 5.696, 14.079], [2.297, 2.024, 16.343], [2.806, 0.775, 18.042], [0.748, 3.192, 19.703], [4.425, 7.169, 12.432], [8.118, 0.088, 15.719], [4.489, 3.052, 19.349], [9.433, 7.345, 19.582], [9.587, 1.714, 15.938], [9.534, 6.889, 15.964], [4.126, 0.542, 13.348], [6.922, 9.168, 14.395], [0.843, 5.477, 16.32], [1.13, 3.068, 15.426], [5.347, 7.241, 14.86], [9.384, 5.748, 18.003], [5.162, 4.895, 13.718]]}, "structure_after_r2SCAN": {"cell_angstrom": [10.5, 10.5, 29.0], "elements": "Si O Si O O O O O O Si O O O O Si Si O Si O Si O O O O Si O Si Si O O Si O O Si Si Si O O O Si O Si O O O Si Si Si Si O O O O O O O O O O O Si Si O O Si O O Si O O O O Hf O O O O O O O O O O O Hf Hf Hf O Hf O O O O O Hf Hf O O Hf O Hf O O O Hf O O O O Hf Hf O O Hf O O O O Hf Hf O O Hf Hf O O Hf O O Hf O O O Hf Hf O O O Hf O Hf O Hf O O O Ti Ti O O Ti O O O O O Dy Dy Dy Ti Dy O O O O O", "tags": "1110101011001010111000011000011000001001101011011110011011100010000111001111212221121112122211122121222212112221222121112112111221111221122122221111111111111111111111", "positions_angstrom": [[4.021, 8.296, 11.309], [10.193, 1.064, 10.151], [4.465, 6.205, 13.652], [9.895, 1.526, 6.165], [6.752, 3.579, 11.686], [2.95, 8.216, 5.443], [3.95, 9.722, 12.059], [3.954, 6.67, 8.867], [9.157, 3.386, 10.884], [9.528, 1.883, 11.39], [7.539, 0.433, 5.396], [5.524, 9.154, 5.368], [2.959, 5.991, 14.243], [8.316, 4.594, 7.808], [7.151, 0.116, 11.247], [4.426, 3.384, 8.69], [1.933, 3.827, 12.882], [6.973, 5.312, 8.501], [1.827, 2.242, 10.685], [0.412, 2.685, 6.708], [1.203, 8.597, 7.354], [1.874, 0.763, 8.332], [1.94, 2.366, 6.291], [6.366, 6.823, 8.134], [9.609, 6.502, 12.851], [10.326, 4.081, 6.143], [7.068, 9.426, 5.838], [8.041, 10.284, 8.437], [0.317, 2.795, 8.336], [5.121, 8.445, 10.095], [1.66, 2.331, 12.348], [9.375, 7.399, 7.388], [2.1, 6.208, 6.937], [9.219, 7.242, 5.771], [4.06, 9.236, 6.097], [2.875, 1.327, 7.142], [0.06, 1.98, 12.647], [3.12, 4.274, 8.362], [8.546, 5.795, 5.446], [7.99, 4.474, 11.199], [6.637, 9.586, 12.306], [1.636, 7.568, 6.164], [8.96, 7.682, 13.746], [5.764, 4.244, 8.337], [7.493, 5.426, 10.013], [5.58, 2.535, 11.362], [8.265, 1.59, 6.273], [5.069, 7.775, 8.611], [1.123, 7.248, 10.493], [4.506, 3.122, 10.307], [7.754, 9.905, 9.941], [0.289, 7.352, 5.238], [3.415, 0.221, 6.098], [0.263, 6.841, 11.786], [2.477, 8.036, 10.855], [9.588, 9.929, 8.102], [8.455, 5.513, 12.324], [6.062, 1.166, 10.656], [8.289, 1.047, 11.972], [7.849, 1.303, 7.852], [10.303, 8.498, 8.151], [2.657, 5.803, 8.411], [1.511, 5.987, 9.545], [7.112, 9.356, 7.47], [8.732, 4.411, 6.264], [4.313, 8.902, 7.648], [8.168, 8.371, 5.236], [0.98, 1.708, 9.372], [2.485, 1.228, 13.199], [0.075, 8.168, 9.686], [4.19, 2.051, 7.788], [7.878, 3.098, 5.772], [4.395, 9.537, 18.198], [5.005, 10.101, 14.656], [0.955, 8.415, 19.524], [4.925, 4.646, 16.135], [0.898, 4.092, 23.513], [4.444, 5.717, 19.815], [4.4, 4.092, 23.513], [0.899, 9.341, 23.513], [9.651, 1.682, 21.504], [2.672, 5.742, 17.995], [5.149, 2.078, 12.892], [7.9, 9.34, 23.512], [7.995, 4.2, 17.328], [4.293, 4.588, 18.062], [6.195, 6.971, 19.425], [4.401, 9.34, 23.513], [2.585, 7.22, 19.397], [6.15, 9.658, 21.693], [6.148, 1.685, 21.504], [9.651, 9.657, 21.692], [4.377, 8.319, 19.742], [9.784, 3.09, 17.413], [0.866, 4.613, 18.047], [2.649, 8.19, 23.084], [4.396, 6.9, 23.451], [4.387, 0.47, 19.846], [9.651, 2.941, 23.086], [6.191, 0.126, 17.875], [4.4, 5.525, 21.983], [7.902, 4.091, 23.514], [7.902, 6.899, 23.454], [4.401, 1.651, 23.46], [1.003, 9.781, 17.967], [2.65, 4.41, 21.695], [7.545, 7.988, 16.239], [9.543, 0.534, 17.8], [9.651, 4.405, 21.691], [6.15, 2.94, 23.087], [9.651, 8.19, 23.084], [7.974, 0.582, 19.906], [0.9, 6.899, 23.457], [4.401, 0.278, 21.988], [2.644, 6.936, 21.5], [2.665, 8.59, 17.716], [0.901, 1.65, 23.459], [4.035, 2.101, 15.354], [9.595, 1.894, 19.304], [2.658, 1.907, 19.355], [2.652, 1.688, 21.505], [7.739, 5.552, 15.784], [8.043, 9.637, 17.429], [2.65, 2.942, 23.088], [7.324, 2.949, 15.808], [0.94, 0.559, 19.656], [5.548, 3.309, 14.799], [6.151, 4.408, 21.695], [6.151, 6.933, 21.501], [6.218, 1.528, 19.404], [7.822, 5.863, 19.959], [2.552, 3.2, 17.6], [9.96, 8.524, 17.315], [7.901, 0.275, 21.986], [0.9, 5.527, 21.984], [0.912, 5.783, 19.773], [6.313, 5.414, 17.96], [7.9, 1.649, 23.455], [0.902, 0.278, 21.987], [7.639, 8.352, 18.991], [7.902, 5.524, 21.984], [9.653, 6.933, 21.502], [6.15, 8.19, 23.083], [2.651, 9.662, 21.696], [5.359, 7.736, 17.514], [7.661, 2.897, 18.906], [6.234, 6.592, 16.278], [1.537, 4.824, 14.449], [1.063, 0.514, 16.124], [10.417, 5.619, 13.965], [2.388, 1.897, 16.118], [2.903, 0.636, 17.799], [0.858, 3.042, 19.48], [4.454, 7.068, 12.278], [8.198, -0.054, 15.534], [4.612, 2.898, 19.106], [9.551, 7.21, 19.351], [9.683, 1.579, 15.702], [9.605, 6.796, 15.811], [4.191, 0.436, 13.358], [6.993, 9.022, 14.282], [0.947, 5.39, 16.15], [1.221, 2.979, 15.265], [5.45, 7.103, 14.666], [9.49, 5.605, 17.8], [5.192, 4.772, 13.51]]}, "notes_on_the_results": {"known_limit": "Where our DFT code holds a lanthanide's 4f shell in the core, it uses pslibrary's PAW files with an added f projector. That projector was set by agreement with VASP, so a repeat in VASP isn't wholly independent. "}, "run_times": ["melt and quench of 2 cells with the learned potential PET-MAD, 64 runs (166 atoms): 2,446 to 5,198 s each on 4 vCPUs (AMD EPYC, Intel Xeon).", "r²SCAN relaxation in our DFT code, 127 runs (166 atoms): 114 to 1,018 s each on 16 vCPUs (AMD EPYC, Intel Xeon).", "HSE06 single point in our DFT code, 4 runs (166 atoms): 541 to 1,932 s each on 16 vCPUs (AMD EPYC, Intel Xeon)."]}